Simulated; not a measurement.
{"formula": "ScRuSi2", "space_group": "Pnma", "property": "optical response and colour of a metal", "method": {"name": "r²SCAN", "program": "dft", "known_error": "In our tests on 21 metals, its reflectance near 633 nm missed the measured one by 4 percentage points in the median, but by 19 to 28 in copper, TiN and AuAl₂, and in an earlier test by 38 in VN."}, "notes": ["The spectrum is that of independent particles, without local fields or spin–orbit coupling. The free electrons' damping isn't calculated, but taken as 0.1 eV. The transitions between bands are smeared by 0.1 eV, and their lifetimes, which would smooth peaks and dips, are left out.", "A reflectance is a flat surface's at normal incidence, and the colour is that of its mirror reflection in daylight. They and ε are means over polarisations. The film is free-standing and has that mean ε, and the sunlight is AM1.5G. The sphere is far smaller than the wavelength, and a value for a range is a mean over photon energy.", "The lowest plasmon is taken as the first energy at which ε₁ rises through zero with an ε₂ under 2, or under 5 if that zero is sharp. The strongest peak of energy loss can lie far higher. Over 8 eV ε₁ often grazes zero, so the plasmon can be many eV wide, and another zero could have counted. Its energy hasn't been tested against measurement."], "values": {"unscreened_plasma_energy_of_free_electrons_eV": 2.68, "least_unscreened_plasma_energy_over_polarisations_eV": 1.96, "polarisation_of_plasmon_and_onset": "along b", "lowest_plasmon_eV": 19.42, "interband_onset_eV": null, "reflectance_percent": {"450 nm": 46, "550 nm": 49, "633 nm": 49, "650 nm": 48}, "permittivity_at_633_nm": {"ε1": 13, "ε2": 20}, "interband_ε2": {"0.5 eV": 30, "0.75 eV": 21, "1 eV": 21, "1.25 eV": 19, "1.5 eV": 16, "2 eV": 20, "3 eV": 16, "5 eV": 12}, "colour_CIELAB": {"L*": 75, "a*": -1, "b*": 2, "C*": 2}, "sunlight_absorbed_by_an_opaque_piece_percent": 51, "daylight_through_a_10_nm_film_percent": 22, "width_of_hyperbolic_range_eV": 0.0, "absorption_of_a_small_sphere_in_water_um2_per_um3": {"400 to 700 nm": 11, "700 to 1350 nm": 4.7}, "mean_interband_ε2_from_800_to_2500_nm": 21}, "structure": {"cell": {"a": 6.376, "b": 4.011, "c": 9.652}, "sites": [["Sc", "4c", 0.2258, 0.25, 0.1852], ["Ru", "4c", 0.091, 0.25, 0.9023], ["Si", "4c", 0.247, 0.25, 0.4786], ["Si", "4c", 0.4661, 0.25, 0.838]], "relaxed_in": "r²SCAN", "starting_structure": "a calculated one from the Alexandria database"}, "ground_state": {"method": "r²SCAN", "program": "dft", "energy_above_hull_meV_per_atom": 62, "magnetic_order": "none"}, "notes_on_the_results": {"notes": ["The free electrons' plasma energy is 2.68 eV (2.0 along a, 3.6 along b and 2.2 along c). The plasmon is given for light polarised along b, where the crystal conducts best. That polarisation's ε₁ first rises through zero at 0.87 eV, but with an ε₂ of 21 that is too damped to count as a plasmon. The lowest zero that is sharp, or has little loss, is the plasmon at 19.42 eV.", "Up to 8 eV, the mean ε₂ of the transitions between bands has a local peak of 21 at 2.1 eV. For light polarised along b, the ε₂ of the transitions between bands is already over 1 at 0.3 eV, the lowest energy that is looked at, so no onset is given. A clear window, in which it stays under 1 just above the plasmon, is looked for only where the plasmon lies under 5 eV.", "At 633 nm, depending on the polarisation, it reflects 50% along a, 47% along b and 49% along c, a contrast of 2 points by the unrounded values.", "The absorption of a small sphere of it in water has no strong, clear peak between 0.5 and 5 eV, but rises to 42 μm² per μm³ by 5 eV. The sphere's plasmon needs ε₁ near −3.5 and a small ε₂.", "From 4.97 eV to 5.87 eV, ε₁ is negative for one polarisation and positive for another, and that is the widest of several such stretches. But to count as hyperbolic it has to be larger in size than ε₂ in both, and no such range is 0.05 eV wide. Within that stretch it comes nearest at 5.23 eV, where ε is −2.5 + 14i along a, 1.3 + 9.4i along b and 2.0 + 11i along c."]}, "run_times": {"this_property": ["r²SCAN single point with independent-particle optics (16 atoms, 240 k-points, 120-point k-mesh for the optics, 187 bands, k·p interpolation between the k-points): 2.4 min on 4 vCPUs (AMD EPYC)."]}}